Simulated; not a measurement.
{"formula": "TlBaNbSe4", "space_group": "P2_1/m", "property": "electric field gradients and quadrupole couplings", "method": {"name": "r²SCAN+rVV10", "program": "dft", "known_error": "In our tests on 74 crystals, 83 quadrupole couplings of various elements lay typically 10% from the measured ones, and within 25% four times in five, though small ones can be far off."}, "notes": ["The gradients are for atoms at rest. Vzz is the tensor's principal value of largest size. A coupling is the size of eQVzz/h, for the isotope's tabulated quadrupole moment Q (Stone, IAEA, INDC(NDS)-0833, 2021). A site's number counts its element's sites in the structure's order.", "Spin–orbit coupling is left out, which can move the gradients at and beside Tl. In our tests it moved some heavy elements' by next to nothing, and Bi's in Bi₂Se₃ by over half.", "We haven't compared a gradient at Tl with measurement, so the known error doesn't cover it.", "The remaining notes are on the crystal's structure and ground state.", "The gap in r²SCAN+rVV10 is typically 20 to 30% too narrow, by our tests."], "caution": "Some of these results are doubtful; see the notes after them.", "structure": {"cell": {"a": 7.345, "b": 7.139, "c": 9.041, "beta": 107.88}, "sites": [["Tl", "2e", 0.2219, 0.25, 0.4315], ["Ba", "2e", 0.2695, 0.25, 0.9518], ["Nb", "2e", 0.7002, 0.25, 0.7911], ["Se", "2e", 0.875, 0.25, 0.064], ["Se", "2e", 0.9067, 0.25, 0.6322], ["Se", "4f", 0.4861, 0.5118, 0.7341]], "relaxed_in": "r²SCAN+rVV10", "starting_structure": "a guess, made by putting other elements into another crystal's structure, and relaxing or resizing it with learned potentials"}, "values": {"sites": {"Tl": {"Vzz_1e21_V_per_m2": -2.02, "asymmetry": 0.44}, "Ba": {"Vzz_1e21_V_per_m2": -4.98, "asymmetry": 0.92, "isotope": "137Ba", "quadrupole_coupling_size_MHz": 28.4, "highest_NQR_line_MHz": 16.1}, "Nb": {"Vzz_1e21_V_per_m2": -3.1, "asymmetry": 0.69, "Vzz_axis": "at 25° to its shortest bond (to Se)", "isotope": "93Nb", "quadrupole_coupling_size_MHz": 24.0, "highest_NQR_line_MHz": 3.84}, "Se1": {"Vzz_1e21_V_per_m2": -2.3, "asymmetry": 0.29}, "Se2": {"Vzz_1e21_V_per_m2": 2.34, "asymmetry": 0.56}, "Se3": {"Vzz_1e21_V_per_m2": -3.38, "asymmetry": 0.69}}}, "ground_state": {"method": "r²SCAN+rVV10", "program": "dft", "energy_above_hull_meV_per_atom": 14, "magnetic_order": "none"}, "notes_on_the_results": {"notes": ["By Löwdin's projections, Nb's d orbitals hold 3.94 electrons, and dxy + dx²−y² − (dxz + dyz)/2 − dz² is −0.08, with z along the axis of Vzz. These counts move charge from anions to cations, so they compare only between sites with like neighbours, and to about 0.03 electron. A positive imbalance makes Vzz more positive, but uneven p orbitals, which aren't counted, often outweigh it.", "Where the asymmetry is near 1, Vzz's sign and axis say little."]}, "run_times": {"this_property": ["r²SCAN+rVV10 single point with electric field gradients (14 atoms, 90 k-points): 27 s on 16 vCPUs (Intel Xeon).", "r²SCAN+rVV10 single point (14 atoms, 90 k-points): 20 s on 16 vCPUs (Intel Xeon).", "Together these used 13 vCPU-minutes."]}}